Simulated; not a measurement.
{"formula": "NaMn2CrCl8", "space_group": "P2/m", "property": "magnetic ground state among collinear orders", "method": {"name": "r²SCAN+U (U = 1.7 eV on Mn and 1 eV on Cr)", "program": "dft", "known_error": "On oxides and halides with a U in our tests, it told rightly whether a magnet has a net moment or is an antiferromagnet in 158 of 184, missed measured ordered moments by 0.3 μB on average, and gave an order to 10 of 11 that really have none. Its competing phases and elements may have used any of our builds. Put on one zero, their energies agreed within 0.13 meV per atom in nine of ten, but about one magnetic run in fifty ended in another state."}, "notes": ["The moments are spins alone, and a site's is that within a sphere whose radius is about 0.4 of its atom's shortest bond.", "A label such as Cl1 counts that element's sites, in the structure's order.", "In our tests on five chlorides and bromides, the gap in r²SCAN with a U was up to 1.5 eV too narrow."], "caution": "Some of these results are doubtful; see the notes after them.", "structure": {"cell": {"a": 5.802, "b": 7.652, "c": 6.055, "beta": 90.74}, "sites": [["Na", "1a", 0, 0, 0], ["Mn", "2l", 0.5, 0.2479, 0.5], ["Cr", "1b", 0, 0.5, 0], ["Cl", "2m", 0.2812, 0, 0.6588], ["Cl", "2n", 0.2565, 0.5, 0.6826], ["Cl", "4o", 0.2271, 0.2799, 0.168]], "relaxed_in": "r²SCAN+U (U = 1.7 eV on Mn and 1 eV on Cr)", "starting_structure": "a calculated one from the Alexandria database"}, "values": {"magnetic_order": "ferromagnetic", "kind_of_order_is_decided_in_this_method": true, "net_moment_μB_per_formula_unit": 13.0, "magnetisation_T": 0.56, "site_moments_μB": {"Mn": 4.46, "Cr": 2.84, "Cl1": 0.05}, "list_of_orders": [{"order": "parallel spins", "energy_meV_per_magnetic_atom": 0}, {"order": "spins opposed in all of the Mn–Mn pairs at 3.79 Å, none at 3.86 Å, none of the Cr–Mn pairs at 4.59 Å, none at 4.64 Å and none of the Mn–Mn pairs at 5.80 Å", "energy_meV_per_magnetic_atom": 1.5}, {"order": "spins opposed in none of the Mn–Mn pairs at 3.79 Å, none at 3.86 Å, none of the Cr–Mn pairs at 4.59 Å, half at 4.64 Å and half of the Mn–Mn pairs at 5.80 Å", "energy_meV_per_magnetic_atom": 3.8}, {"order": "Cr opposed to Mn (spins opposed in none of the Mn–Mn pairs at 3.79 Å, none at 3.86 Å, all of the Cr–Mn pairs at 4.59 Å, all at 4.64 Å and none of the Mn–Mn pairs at 5.80 Å)", "energy_meV_per_magnetic_atom": 17.9}]}, "ground_state": {"method": "r²SCAN+U", "program": "dft", "energy_above_hull_meV_per_atom": 57}, "notes_on_the_results": {"notes": ["By their coarse meshes of k-points, the list's energies can be several meV off.", "This is the lowest state found from 19 collinear starts. The list's distances and energies, per Mn or Cr atom, are from rougher runs with fewer k-points, on the structure relaxed from parallel spins. With the full k-points, and relaxed only where that promised a gain, the best other state lies 1.5 meV per Mn or Cr atom higher. The list leaves out further states, from +8.4 up."]}}